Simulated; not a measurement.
{"reaction": "TiF4(CO) → TiF4 + CO", "what": "Loss of CO from carbonyltetrafluorotitanium as a neutral molecule, in the gas", "ligands": {"CO": "carbonyl"}, "about": "Each species is calculated as one uncharged molecule in vacuum, in its lowest form found, whatever its form in a real solid, liquid or vapour. Molecules are chosen to fill series, and some have never been made.", "series": ["Loss of CO from MF4(CO) as a neutral molecule, in the gas", "Loss of L from TiF4L as a neutral molecule, in the gas", "Loss of CO from Ti(CO)Z4 as a neutral molecule, in the gas"], "method": {"program": "The DFT code, in Gaussian basis sets, with all electrons and scalar relativity (X2C).", "structures": "Shapes, conformers and spins were searched with the learned potential OrbMol-v2. The lowest few of each spin were then relaxed in PBE0-D3(BJ), which also gave the harmonic vibrations. That used x2c-TZVPPall on C and H, and the energies' basis on other atoms.", "energies": "Single points on those structures, each with a search for lower electronic states, in x2c-TZVPPall (quadruple zeta from K on) with added diffuse functions, and with no counterpoise correction. Open shells are unrestricted, and so is a singlet where that lowers it. Each species has the spin that is lowest in ωB97M-V, which is the main method. ωB97M(2) is a double hybrid.", "CCSD(T)": "On restricted Hartree–Fock orbitals, in x2c-TZVPPall, plus MP2's change on going to x2c-QZVPPall with added diffuse functions. Hf to Hg instead have cc-pwCVTZ-PP and cc-pwCVQZ-PP, with core potentials. The valence is correlated, with any shells just under it, and the rest is frozen. It isn't extrapolated to a complete basis.", "thermal_terms": "An ideal gas at 1 bar, of rigid rotors with PBE0-D3(BJ)'s unscaled harmonic vibrations. The entropy of modes under about 100 cm⁻¹ is damped by Grimme's formula. Only one conformer counts, so entropies and free energies of floppy molecules are rough. All the methods share these terms, and the spin–orbit shift.", "charges_and_bond_orders": "Intrinsic charges and spin populations come from the DFT code's own form of intrinsic atomic orbitals, and bond orders are Wiberg–Mayer indices in similar orbitals.", "spin_orbit_coupling": "Only degenerate radicals' first-order lowering is counted, from their PBE0 orbitals, or for a free atom from the DFT code's built-in PBE atom."}, "check_against_measurements": "This reaction counts as unchecked, as the check had too few cases like it. On 25 measured binding enthalpies of neutral ligands (mostly CO on transition metals, and amines and ethers on group 13), ωB97M-V is off by a mean of 13 kJ/mol (12%), and misses the marks that were set beforehand.", "check_of_the_search": "Of 139 random reactions that were searched again, with 2.5 times the effort and other random starts, 0 of 263 species and 2 of 32 saddles came out over 4 kJ/mol lower. The largest fall in a barrier was 41 kJ/mol (13%). The reaction enthalpies moved by a mean of 0.1 kJ/mol (0.04%). That leaves out 1 whose repeat hadn't ended.", "products_less_reactants": {"enthalpy_at_298_K_kJ_per_mol": {"ωB97M-V": 11.0, "PBE0-D3(BJ)": 11.8, "r²SCAN-D4": 12.8, "ωB97M(2)": 12.3, "CCSD(T)": 12.4}, "agreement": "The 5 values agree on its sign. They span 2 kJ/mol, or 17% of ωB97M-V's.", "its_parts_kJ_per_mol": {"ωB97M-V electronic energy": 15.3, "spin–orbit shift": 0.0, "PBE0-D3(BJ) zero-point energy": -4.1, "heating to 298 K": -0.2}, "PBE0-D3(BJ)_entropy_at_298_K_J_per_mol_K": 117, "ωB97M-V_Gibbs_energy_at_1_bar_kJ_per_mol": {"298 K": -24, "500 K": -49, "700 K": -75}, "D3(BJ)_dispersion's_part_of_PBE0's_value_kJ_per_mol": 5.1}, "the_broken_bond_in_PBE0-D3(BJ)": {"ligand": "CO", "distances_Å": {"Ti–C": 2.732}, "bond_order": 0.15, "relaxed_force_constant_N_per_m": 10, "ligand's_intrinsic_charge_e": 0.07, "ligand's_Bader_charge_e": 0.04, "electronic_energy_to_part_the_unrelaxed_fragments_kJ_per_mol": 26, "their_relaxation_afterwards_kJ_per_mol": {"the rest": -10, "the ligand": 0}}, "ceilings_on_the_rate": {"method": "A rough ceiling, as no path was searched: the equilibrium constant, times the rate at which the two products would rejoin if every collision of hard spheres 5 Å across did so, and at most kT/h. A barrier to rejoining, a change of spin or the need to line up makes the real rate lower, perhaps by powers of ten. It's the forward rate alone, in the high-pressure limit, so a small molecule at a reactor's pressure can be far slower, and a surface far faster. The rates aren't checked against measurements, and an error of 10 kJ/mol changes one 8-fold at 300 °C. The methods share their entropies, whose error can be tenfold too, and isn't in the spread.", "200 °C": "In every method it's at the cap that kT/h sets, 10^13.0 per s, so the energies don't limit it.", "300 °C": "In every method it's at the cap that kT/h sets, 10^13.1 per s, so the energies don't limit it.", "400 °C": "In every method it's at the cap that kT/h sets, 10^13.1 per s, so the energies don't limit it."}, "species": [{"species": "TiF4(CO)", "name": "carbonyltetrafluorotitanium", "formula": "CF4OTi", "spin": "singlet", "starts_relaxed": {"by the learned potential": 32, "by DFT, until clearly higher": 4}, "in_PBE0-D3(BJ)": {"bonds_to_the_centre": [{"ligand": "F", "count": 3, "distances_Å": {"Ti–F": 1.751}, "bond_order": 0.87, "relaxed_force_constant_N_per_m": 433, "ligand's_intrinsic_charge_e": -0.46}, {"ligand": "F", "count": 1, "distances_Å": {"Ti–F": 1.739}, "bond_order": 0.92, "relaxed_force_constant_N_per_m": 471, "ligand's_intrinsic_charge_e": -0.43}, {"ligand": "CO", "count": 1, "distances_Å": {"Ti–C": 2.732}, "bond_order": 0.15, "relaxed_force_constant_N_per_m": 10, "ligand's_intrinsic_charge_e": 0.07}], "angles_degrees": {"C–Ti–F": [76, 77, 180], "F–Ti–F": [103, 104, 115]}, "centre's_charge_e": {"intrinsic": 1.75, "Bader": 2.48}, "dipole_moment_D": 1.87, "highest_filled_level_eV": -11.46, "orbital_gap_eV": 8.63, "zero_point_energy_kJ_per_mol": 42.5, "entropy_at_298_K_J_per_mol_K": 387, "strongest_harmonic_infrared_bands_[cm⁻¹,km/mol]": [[237, 66], [702, 8], [777, 287], [790, 506], [2279, 78]], "atoms_Å": "Ti 0.000 0.000 0.000; F -1.067 -1.377 -0.181; F 1.705 -0.396 0.055; F -0.172 0.847 -1.509; F -0.518 1.176 1.189; C 0.272 -1.335 2.368; O 0.387 -1.886 3.335"}}, {"species": "TiF4", "name": "titanium tetrafluoride", "formula": "F4Ti", "spin": "singlet", "starts_relaxed": {"by the learned potential": 16, "by DFT, until clearly higher": 3}, "in_PBE0-D3(BJ)": {"bonds_to_the_centre": [{"ligand": "F", "count": 4, "distances_Å": {"Ti–F": 1.741}, "bond_order": 0.9, "relaxed_force_constant_N_per_m": 475, "ligand's_intrinsic_charge_e": -0.45}], "angles_degrees": {"F–Ti–F": [109]}, "centre's_charge_e": {"intrinsic": 1.79, "Bader": 2.48}, "dipole_moment_D": 0.0, "highest_filled_level_eV": -12.5, "orbital_gap_eV": 9.49, "zero_point_energy_kJ_per_mol": 25.0, "entropy_at_298_K_J_per_mol_K": 307, "strongest_harmonic_infrared_bands_[cm⁻¹,km/mol]": [[219, 54], [805, 778]], "atoms_Å": "Ti 0.000 0.000 0.000; F 1.258 -0.965 -0.717; F 0.548 1.645 0.156; F -0.392 -0.633 1.573; F -1.415 -0.046 -1.013"}}, {"species": "CO", "name": "carbon monoxide", "formula": "CO", "smiles": "[C-]#[O+]", "spin": "singlet"}], "run_times": ["search over shapes, conformers and spins, with the learned potential OrbMol-v2, 3 runs (2 to 7 atoms): 11 to 38 s each on 4 vCPUs (AMD EPYC, Intel Xeon).", "PBE0-D3(BJ) relaxations and vibrations, in the DFT code, 3 runs (2 to 7 atoms): 6 to 418 s each on 4 vCPUs (AMD EPYC).", "single points in four functionals, with PBE0's charges and bond orders, in the DFT code, 3 runs (2 to 7 atoms): 9 to 101 s each on 4 vCPUs (AMD EPYC).", "CCSD(T) in a triple-zeta basis, and MP2 in a quadruple-zeta one, in the DFT code, 2 runs (5 to 7 atoms): 19 to 90 s each on 8 vCPUs (AMD EPYC).", "CCSD(T) in a triple-zeta basis, and MP2 in a quadruple-zeta one, in the DFT code (2 atoms): 3 s on 4 vCPUs (AMD EPYC).", "PBE0-D3(BJ) single points of the two unrelaxed fragments, in the DFT code (5 atoms): 8 s on 4 vCPUs (AMD EPYC)."]}